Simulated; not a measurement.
{"formula": "C4H8CdF4MoN2O4", "space_group": "P3_221", "property": "Bader charges", "method": {"name": "r²SCAN+rVV10, with Bader's analysis of the density", "program": "our DFT code", "known_error": "In our tests on over 100 crystals, our DFT code's and VASP's mean charges of an element differed by 0.01 e in the median, and by about 0.3 e at most, in perchlorates, where our DFT code's match a calculation with all the electrons."}, "notes": ["Sites are numbered by element in the order of the structure's list, and are given only where an element's atoms differ by 0.05 e or more.", "A Bader charge is not an oxidation state: in a salt it's usually smaller, and in an alloy it also counts how the atoms share the space.", "Our own script averages the atoms' charges, and gives any maximum of the density on a bond between two like atoms of a non-metal or metalloid to those atoms.", "The remaining notes are on the crystal's structure and ground state.", "The gap in r²SCAN+rVV10 is typically 20 to 30% too narrow, by our tests."], "structure": {"cell": {"a": 7.394, "c": 15.803}, "sites": [["N", "3a", 0.05, 0, "2/3"], ["N", "3a", 0.4235, 0, "2/3"], ["H", "6c", 0.0155, 0.3735, 0.5792], ["H", "6c", -0.026, 0.8125, 0.5595], ["H", "6c", 0.1953, 0.5042, 0.2292], ["H", "6c", 0.19, 0.5751, 0.0689], ["Cd", "3a", 0.7376, 0, "2/3"], ["Mo", "3b", 0.497, 0, "1/6"], ["C", "6c", 0.1048, 0.1954, 0.2745], ["C", "6c", 0.1075, 0.3843, 0.2755], ["O", "6c", 0.1362, 0.428, 0.0811], ["O", "6c", 0.1789, 0.7297, 0.8775], ["F", "6c", 0.1714, 0.3625, 0.878], ["F", "6c", 0.1553, 0.5244, 0.7319]], "relaxed_in": "r²SCAN+rVV10", "starting_structure": "a measured one from the Crystallography Open Database"}, "values": {"mean_charges_e": {"N": -1.31, "H": 0.4, "Cd": 1.42, "Mo": 2.94, "C": 0.55, "O": -1.06, "F": -0.73}, "charges_of_unlike_sites_e": {"H1": 0.64, "H2": 0.17, "H3": 0.15, "H4": 0.64, "O1": -1.24, "O2": -0.89, "F1": -0.76, "F2": -0.69}, "mean_basin_volumes_Å3": {"N": 13.9, "H": 3.3, "Cd": 14.8, "Mo": 8.8, "C": 10.0, "O": 18.0, "F": 14.6}}, "ground_state": {"method": "r²SCAN+rVV10", "program": "our DFT code", "energy_above_hull_meV_per_atom": 148, "magnetic_order": "none"}, "run_times": {"this_property": ["Our DFT code, r²SCAN+rVV10 single point with Bader charges (72 atoms, 75 k-points): 45 s on 16 vCPUs (AMD EPYC)."]}}